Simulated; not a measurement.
{"material": "A free film of polar orthorhombic (Pca2₁) HfO2 with (011) faces, 5 layers of cations thick, at its crystal's own lattice, bare", "series": ["A free film of polar orthorhombic (Pca2₁) HfO2 with (011) faces, at its crystal's own lattice, bare. What changes is the thickness.", "A free film of HfO2 with faces that come from the fluorite cube's {110}, 5 layers of cations thick, at its crystal's own lattice, bare. What changes is the phase and its face.", "A free film of a compound in the phase polar orthorhombic (Pca2₁) with (011) faces, 5 layers of cations thick, at its crystal's own lattice, bare. What changes is the compound."], "method": "Plane-wave PAW DFT in VASP 6.6.1, with static nuclei and a 600 eV cutoff, on a neutral periodic film of Hf10O20 with 14 Å of vacuum and a dipole correction. It was cut from the crystal's r²SCAN+rVV10 structure (indexed on a cell of 5.225, 5.015 and 5.038 Å at 90.0°, 90.0° and 90.0°), with a face of 5.225 × 7.108 Å at 90.0°. Energies are on a 2×1 k-mesh that is shifted off Γ. Levels are on a 2×2 one with Γ, which can miss a band's edge, and so are HSE06's energies, as differences from r²SCAN+rVV10's. One-shot HSE06 is HSE06's energy and levels on r²SCAN+rVV10's orbitals, without self-consistency. There is no vibrational energy, substrate or electrode. The learned potential PET-MAD, with an electrostatic term of ours, relaxed 474 arrangements of a face on 1 cut between the layers of cations, with the inside held, and then 21 whole films. It also relaxed 6 starts made from the forms that like films take at another thickness or strain, in a smaller cell or in a like compound. With steps from PET-MAD, r²SCAN+rVV10 relaxed 2 structures, and this is the lowest that keeps the phase. The others ended -0.34 eV from it. No larger cell was searched, and no other phase unless this film or a like one fell into it. Every atom was free, with no symmetry. The other functionals' values are single points on that structure and on its crystal's. By our own marks, a film keeps its phase if at most a twentieth of its middle layers' bonds break, as few are new, and as vectors they lie within 0.35 Å of the crystal's on average. A bond that moves by over 1.2 Å counts as broken.", "known_errors": ["r²SCAN+rVV10's bare surface energies, as means over Wulff shapes, against 17 measured on oxides, nearly all by calorimetry on powders: 28% off on average (our mark is 25%), and 7 are too large in size; the changes between them are 79% off (mark 50%), and 37 of 49 go the right way. This missed our marks. The measurements disagree too: monoclinic ZrO2 has 3.45 J/m² by its heat of solution (Radha et al., 2009), and 1.93 by that of adsorbing water (Drazin and Castro, 2015).", "r²SCAN+rVV10's shifts of the outer atoms, against 18 from diffraction on TiO2, Al2O3, MgO and ZnO: 64% off on average (our mark is 40%), and 12 are too large in size; 16 of 18 have the right sign. This missed our marks.", "The crystals' ionisation energies in HSE06, one-shot or self-consistent, against 9 from photoemission on oxides and GaN: 7% off on average (our mark is 10%), and 3 are too large in size; the changes between them are 71% off (mark 50%), and 24 of 27 go the right way. This missed our marks.", "A search with twice the effort, from another seed, found a lower form, by over 0.02 J/m², in 0 of 40 bare films that keep their phase. The largest gain was 0.00 J/m², or 0% of their mean surface energy.", "The records give the forms so found, but a film with no such start may have missed as much.", "In PBEsol, Quantum ESPRESSO's energies for each area differ from VASP's by 1.1% on average, in 82 of our bare films.", "On average over the 348 of our bare HfO2 films that had both, one-shot HSE06 differs from self-consistent HSE06 by 0.3% in the energy for each area, +0.05 eV (+0.6%) in the ionisation energy and +0.13 eV (+2.5%) in the gap.", "Another code, our DFT code, with its own PAW files, puts the polar, antipolar and tetragonal crystals' r²SCAN+rVV10 energies over the monoclinic's within 2.1 meV per cation of VASP's, and within 3.5%."], "doubts": ["Some of these results are doubtful; see the notes after them."], "thickness_at_the_crystal's_density_nm": 0.89, "r²SCAN+rVV10_phase": "Of the 39 bonds that its middle has as cut, it has broken 0, and it has made 1 new. As vectors they lie 0.20 Å from the crystal's. The coordination there is 6.4. So it keeps its phase. It is only metastable, as another film that was found lies 0.34 eV a cell (34 meV per cation) lower in r²SCAN+rVV10, at the same lattice. Of the 39 bonds that that one's middle has as cut, it has broken 4, and it has made 4 new. As vectors they lie 0.54 Å from the crystal's. The coordination there is 6.2. So it has left its phase, as it was cut. Of the compound's crystals that we calculated, each turned and strained to fit, the nearest to its middle is tetragonal (P4₂/nmc), with the atoms a root-mean-square 0.29 Å off, and the next is cubic P-43m (the rhombohedral R3m phase before any strain), at 0.30 Å. That is no close fit.", "energies": {"about": "The film's energy over that of its crystal, for the area of its two faces, so it's their mean.", "excess_energy_J_per_m2": {"r²SCAN+rVV10": 2.145, "r²SCAN": 1.891, "PBEsol": 1.765, "LDA": 1.996, "one-shot HSE06": 1.746, "HSE06": 1.739, "spread_as_percent_of_the_main_value": 19}, "the_compound's_usual_phase": "monoclinic (P2₁/c)", "the_film's_energy_over_that_phase's_crystal_meV_per_cation": {"r²SCAN+rVV10": 1039.5, "r²SCAN": 938.2, "PBEsol": 878.5, "LDA": 974.0, "one-shot HSE06": 881.4, "HSE06": 878.9}, "its_own_crystal's_part_of_that_meV_per_cation": {"r²SCAN+rVV10": 44.8, "r²SCAN": 61.7, "PBEsol": 60.0, "LDA": 48.6, "one-shot HSE06": 71.9, "HSE06": 72.4}}, "r²SCAN+rVV10_stress": {"about": "The film's stress beyond its crystal's, as the mean of its two faces. It's positive where a face would shrink, and x is along the cell's first axis.", "excess_stress_N_per_m": {"xx": -0.59, "yy": 3.69, "xy": -1.44}}, "r²SCAN+rVV10_polarisation": {"the_crystal's_bound_charge_by_formal_charges": "0.91 e on each face of the cell (39 μC/cm²), positive on the bottom", "cations'_mean_shift_against_the_anions_along_x_y_and_the_normal_A": {"in_the_crystal": [0.0, 0.204, -0.203], "in_the_film's_middle": [0.015, 0.266, -0.057]}, "about_that_shift": "The film's is the crystal's, plus the mean change in each middle cation's offset from the centre of the 8 anions that are its nearest in the unstrained crystal. ", "that_shift_in_the_middle_along_the_crystal's_as_percent_of_it": 80}, "levels_eV": {"the_top's_vacuum_over_the_bottom's": {"r²SCAN+rVV10": 1.55, "r²SCAN": 1.55, "PBEsol": 1.41, "LDA": 1.4, "HSE06": 1.65}, "about_the_edges": "Against the vacuum beside each face. The film's own edges are its last filled and first empty levels, wherever in the film they lie. The crystal's edges are those of the bulk, placed by the mean potential at the middle layers' cations, so they leave out surface states and confinement.", "the_film's_own_edges": {"r²SCAN+rVV10": {"top": {"ionisation_energy": 6.21, "electron_affinity": 3.27}, "bottom": {"ionisation_energy": 4.66, "electron_affinity": 1.72}, "gap": 2.94}, "one-shot HSE06": {"top": {"ionisation_energy": 6.97, "electron_affinity": 3.01}, "bottom": {"ionisation_energy": 5.42, "electron_affinity": 1.46}, "gap": 3.95}, "HSE06": {"top": {"ionisation_energy": 6.91, "electron_affinity": 3.16}, "bottom": {"ionisation_energy": 5.26, "electron_affinity": 1.52}, "gap": 3.74}}, "the_crystal's_edges": {"r²SCAN+rVV10": {"top": {"ionisation_energy": 7.16, "electron_affinity": 2.15}, "bottom": {"ionisation_energy": 5.61, "electron_affinity": 0.6}, "gap": 5.01}, "one-shot HSE06": {"top": {"ionisation_energy": 7.91, "electron_affinity": 1.64}, "bottom": {"ionisation_energy": 6.37, "electron_affinity": 0.09}, "gap": 6.27}, "HSE06": {"top": {"ionisation_energy": 7.91, "electron_affinity": 1.74}, "bottom": {"ionisation_energy": 6.26, "electron_affinity": 0.09}, "gap": 6.18}}}, "r²SCAN+rVV10_structure": {"about": "Coordinations are Hoppe's effective ones, with their weighted bond lengths. An anion's charge is Bader's, with its hydrogens'. A face's anions are those down to 1.2 Å under its outer layer of cations.", "space_group_within_0.05_A": "P1", "its_cut_leaves_two_like_faces": false, "the_crystal": {"coordination": 6.8, "bond_A": 2.131, "bader_charge_e": 2.66, "anions": ["4 O on 3 cations at 2.10 Å, -1.32 e", "4 O on 4 cations at 2.17 Å, -1.34 e"]}, "layers_of_cations_from_the_top": {"coordination": [5.3, 6.4, 6.4, 6.7, 5.3], "bond_A": [2.08, 2.125, 2.112, 2.138, 2.068], "bader_charge_e": [2.61, 2.65, 2.64, 2.66, 2.57]}, "spacings_between_them_A": [1.536, 1.869, 1.959, 1.377], "their_changes_from_the_crystal's_percent": [-13.6, 5.2, 10.2, -22.5], "each_face's_anions_and_any_foreign_ones_inside": {"top": ["2 O on 2 cations at 2.00 Å, -1.24 e", "3 O on 3 cations at 2.11 Å, -1.31 e"], "bottom": ["1 O on 2 cations at 2.00 Å, -1.28 e", "3 O on 3 cations at 2.14 Å, -1.32 e"]}, "cell_A": [[5.225, 0.0, 0.0], [0.0, 7.108, 0.0], [0.0, 0.0, 22.0]], "fractional_positions": {"O": "0.0815 0.7374 0.6807; 0.2170 0.2549 0.6577; 0.6237 0.6282 0.6507; 0.7481 0.2067 0.6465; 0.3526 0.9685 0.5949; 0.2482 0.5127 0.5760; 0.8602 0.8982 0.5724; 0.7583 0.4609 0.5602; 0.1375 0.2237 0.5165; 0.6187 0.1465 0.4940; 0.2250 0.7550 0.4884; 0.7230 0.7121 0.4795; 0.8541 0.3813 0.4219; 0.3115 0.4756 0.4160; 0.2569 0.0145 0.4112; 0.7612 0.9744 0.3986; 0.6964 0.6326 0.3425; 0.1840 0.7457 0.3311; 0.2657 0.2413 0.3235; 0.7812 0.2343 0.3193", "Hf": "0.0337 0.9942 0.6476; 0.9612 0.4868 0.6454; 0.4696 0.2470 0.5824; 0.5290 0.7249 0.5710; 0.0278 0.5018 0.4955; 0.9542 0.9932 0.4879; 0.4754 0.7477 0.4074; 0.5346 0.2325 0.3979; 0.0097 0.4731 0.3442; 0.0385 0.0140 0.3359"}}, "notes_on_the_results": {"doubts": ["By formal charges, the crystal's polarisation and any moved ions leave over 11 μC/cm² on each face. So its energy and stress include those of the field and the changed polarisation throughout it, and aren't its faces' own.", "No barrier towards the lower film was calculated, so this one may only rest on a shoulder on the way there."]}, "run_times": ["a crystal's r²SCAN+rVV10 relaxation in VASP, with steps from PET-MAD, 6 runs (12 atoms): 264 to 519 s each on 8 vCPUs (AMD EPYC).", "a search of the faces with the learned potential PET-MAD, 2 runs (30 atoms): 260 to 361 s each on 16 vCPUs (AMD EPYC, Intel Xeon).", "a film's r²SCAN+rVV10 relaxation in VASP, with steps from PET-MAD, 2 runs (30 atoms): 167 to 428 s each on 16 vCPUs (AMD EPYC, Intel Xeon).", "relaxations with the learned potential PET-MAD (30 atoms): 38 s on 8 vCPUs (AMD EPYC).", "a film's single points in VASP, in r²SCAN+rVV10, r²SCAN, PBEsol and the LDA, with Bader's charges by critic2 (30 atoms): 321 s on 16 vCPUs (AMD EPYC).", "a film's one-shot HSE06 single point in VASP, after one in r²SCAN+rVV10 (30 atoms): 315 s on 16 vCPUs (AMD EPYC).", "a film's HSE06 single point in VASP, after one in r²SCAN+rVV10 (30 atoms): 1,182 s on 16 vCPUs (AMD EPYC).", "a crystal's single points in VASP, in r²SCAN+rVV10, r²SCAN, PBEsol and the LDA, with Bader's charges by critic2, 2 runs (12 atoms): 138 to 257 s each on 8 vCPUs (AMD EPYC, Intel Xeon).", "a crystal's one-shot HSE06 single point in VASP, after one in r²SCAN+rVV10, 3 runs (12 atoms): 124 to 135 s each on 8 vCPUs (AMD EPYC, Intel Xeon).", "a crystal's HSE06 single point in VASP, after one in r²SCAN+rVV10, 3 runs (12 atoms): 583 to 711 s each on 32 vCPUs (AMD EPYC).", "a crystal's r²SCAN+rVV10 relaxation in VASP, with steps from PET-MAD, 3 runs (12 to 24 atoms): 415 to 482 s each on 16 vCPUs (AMD EPYC).", "a crystal's single points in VASP, in r²SCAN+rVV10, r²SCAN, PBEsol and the LDA, with Bader's charges by critic2 (12 atoms): 176 s on 16 vCPUs (AMD EPYC)."]}